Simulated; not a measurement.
{"formula": "MgNiAgIn", "space_group": "F-43m", "property": "relaxed structure and formation energy", "method": {"name": "r²SCAN", "program": "dft", "known_error": "On alloys and other crystals with few anions or none in our tests, it missed measured formation enthalpies by 0.05 eV per atom and volumes by 1.5% on average. Its competing phases and elements may have used any of our builds. Put on one zero, their energies agreed within 0.13 meV per atom in nine of ten, but about one magnetic run in fifty ended in another state."}, "notes": ["A learned potential took the relaxation's first steps, and DFT finished it. No distortion of lower symmetry was looked for, except any that an order of spins or orbitals brings, so the crystal may be unstable against one.", "The hull is built from a list of measured and predicted phases of these elements, in the same method. Most of those were relaxed by a learned potential and then loosely by DFT, which in a few left the potential's cell as it was.", "In our tests the cohesive energies of 22 transition metals missed by 0.4 eV per atom on average, and a compound carries its elements' errors in proportion.", "The states at the Fermi level are averaged over about 0.1 eV.", "The formation energy is relative to hcp Mg, ferromagnetic fcc Ni, fcc Ag and tetragonal In.", "Our list of phases has no other structure of this formula, so none was compared."], "values": {"formation_energy_eV_per_atom": -0.119, "energy_above_hull_meV_per_atom": 97, "cohesive_energy_eV_per_atom": 3.03, "band_gap_eV": 0.0, "states_at_fermi_level_per_eV_per_atom": 0.37, "unenhanced_sommerfeld_coefficient_mJ_per_K2_per_mol_of_atoms": 0.88, "density_g_per_cm3": 7.69, "volume_Å3_per_atom": 16.49, "magnetic_order": "none", "dimensions_of_bonding": 3, "is_polar": false, "nearest_neighbours_Å": {"Mg–Ag": 2.78, "Ni–In": 2.78}, "neighbours": {"Mg": "4 Ag at 2.78 Å, 4 Ni at 2.78 Å and 6 In at 3.21 Å", "Ni": "4 In at 2.78 Å, 4 Mg at 2.78 Å and 6 Ag at 3.21 Å", "Ag": "4 Mg at 2.78 Å, 4 In at 2.78 Å and 6 Ni at 3.21 Å", "In": "4 Ni at 2.78 Å, 4 Ag at 2.78 Å and 6 Mg at 3.21 Å"}, "lowest_mixture_of_other_formulas": [{"formula": "MgAg", "space_group": "Pm-3m", "share_of_atoms": 0.5, "formation_energy_eV_per_atom": -0.211, "structure_is_from": "the Materials Project"}, {"formula": "NiIn", "space_group": "P6/mmm", "share_of_atoms": 0.5, "formation_energy_eV_per_atom": -0.222, "structure_is_from": "the Materials Project"}], "energy_above_that_mixture_meV_per_atom": 97}, "structure": {"cell": {"a": 6.414}, "sites": [["Mg", "4a", 0, 0, 0], ["Ni", "4c", 0.25, 0.25, 0.25], ["Ag", "4d", 0.75, 0.75, 0.75], ["In", "4b", 0.5, 0.5, 0.5]], "relaxed_in": "r²SCAN", "before_relaxation": {"source": "a calculated one from the Alexandria database", "space_group": "F-43m", "cell": {"a": 6.493}, "sites": [["Mg", "4a", 0, 0, 0], ["Ni", "4c", 0.25, 0.25, 0.25], ["Ag", "4d", 0.75, 0.75, 0.75], ["In", "4b", 0.5, 0.5, 0.5]]}}, "notes_on_the_results": {"notes": ["No lower state came from starting with parallel or opposed spins."]}, "run_times": {"relaxation_and_ground_state": ["The learned potential PET-OMat, first guess at the structure, which DFT may not use (4 atoms): 12 s on 4 vCPUs (Intel Xeon).", "r²SCAN single point, 7 runs: from 4 s (4 atoms, 8×8×8 k-mesh, light settings) to 19 s (8 atoms, 256 k-points, spin-polarised, light settings) on 4 vCPUs (Intel Xeon), summing to 67 s.", "r²SCAN relaxation, 2 runs (4 atoms, 4 steps): 10 s (8×8×8 k-mesh) and 17 s (15×15×15 k-mesh) on 4 vCPUs (Intel Xeon).", "r²SCAN single point with band energies (4 atoms, 9×9×9 k-mesh, bands at 132 k-points): 10 s on 4 vCPUs (Intel Xeon).", "Together these used 7.7 vCPU-minutes."]}}